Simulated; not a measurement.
{"material": "amorphous Zn₅₂Sn₄₈ oxide", "family": "amorphous oxide semiconductors", "design": {"base": "Sn", "second": "Zn", "second_percent": 52, "third": null, "third_percent": 0, "fourth": null, "fourth_percent": 0}, "nominal_atomic_percent": {"O": 59.68, "Sn": 19.35, "Zn": 20.97}, "method": "One cell of this glass, which learned potentials quenched from the melt and DFT then relaxed. One cell's values scatter about the glass's. Springs kept the hot anions from pairing. So fast a quench leaves more disorder than a real glass has, and the composition may really crystallise or unmix. VASP then calculated the cells in r²SCAN+rVV10 at one k-point, without spin. A cell counts as relaxed if no force is over 0.15 eV/Å. A learned potential proposes how the ions follow a strain or a field, and directions in which it slides are pinned. That can leave one cell's modulus a fifth too high. The moduli are Voigt's averages, an upper bound. Neighbours are counted within 1.32 times the cation's usual distance to its three nearest anions, and their means are over the cations. The mean bond length averages each kind of bond's median. The formation energy is from the elements' crystals and molecules, whose runs had their own cutoff and k-meshes, with no correction. The electrons' responses are plain r²SCAN's. The spectrum is of independent electrons on a finer mesh, with the empty bands raised by HSE06's shift. Tauc's line is fitted where α is 30,000 to 200,000 per cm, and no gap is given where it ends well below the cells' lowest transitions. The index is at 633 nm, from ε∞ in a finite field, with that spectrum's dispersion.", "check_against_measurements": {"summary": "Against measurements on dense films and bulk glasses of oxides and oxynitrides, this method's mean error, and its root-mean-square error in a change, were: density 1% low and 5% (45 cases); Young's modulus 18% low and 21% (29 cases); index 1% high and 3% (34 cases); dielectric constant κ 3% low and 37% (76 cases); Tauc gap 13% low and 23% (31 cases, and 1 with no value). Over amorphous materials of all sorts, they were 1% high and 2% for 50 bond lengths, and 1% high and 13% for 53 coordination numbers. No formation energy or thermal conductivity was compared.", "properties": {"density": {"bar": "met", "least_change_taken_as_resolved": "12%"}, "Young's modulus": {"bar": "missed, with an error in a change of 21% (23% among films), against a bar of 11% and 64% for predicting no change", "least_change_taken_as_resolved": "26%"}, "refractive index": {"bar": "missed, with an error in a change of 4.1% among films, against a bar of 3.5% and 19% for predicting no change", "least_change_taken_as_resolved": "7%"}, "dielectric constant κ": {"bar": "missed, with an error in a change of 37% (45% among films), against a bar of 15% and 90% for predicting no change", "least_change_taken_as_resolved": "57%"}, "mean bond length": {"bar": "missed, with an error in a change of 2.7% among films, against a bar of 2% and 22% for predicting no change", "least_change_taken_as_resolved": "4%"}, "mean coordination number": {"bar": "missed, with an error in a change of 13% (15% among films), against a bar of 10% and 69% for predicting no change", "least_change_taken_as_resolved": "17%"}}}, "atoms_in_the_cell": {"O": 61, "Sn": 20, "Zn": 21}, "density_g_per_cm3": 6.142, "youngs_modulus_gpa": 118.148, "mean_coordination": 5.024, "mean_bond_length_angstrom": 2.037, "formation_energy_ev_per_atom": -1.68, "bulk_modulus_gpa": 126.103, "shear_modulus_gpa": 43.959, "failures": [], "structure_from_the_learned_potential": {"cubic_cell_side_angstrom": 10.858, "positions_angstrom": {"O": [[2.664, 4.062, 6.192], [4.505, 6.746, 3.589], [5.225, 4.498, 4.387], [10.729, 5.493, 1.906], [8.296, 0.298, 10.821], [3.844, 1.284, 8.407], [3.594, 6.989, 9.593], [7.249, 2.301, 4.598], [3.333, 10.569, 3.02], [0.51, 10.407, 1.76], [4.361, 1.171, 5.648], [8.047, 4.698, 6.045], [1.508, 1.605, 4.566], [6.449, 5.583, 9.171], [4.093, 9.264, 5.149], [6.896, 2.748, 9.97], [10.018, 3.718, 4.036], [5.838, 5.021, 0.894], [10.029, 1.561, 9.241], [9.976, 1.596, 1.913], [2.258, 7.304, 5.74], [0.396, 7.59, 0.203], [8.562, 9.41, 4.328], [6.284, 8.546, 10.521], [5.654, 0.525, 0.613], [8.423, 6.442, 10.845], [7.955, 2.174, 7.315], [1.805, 10.671, 6.887], [9.029, 7.438, 8.155], [2.493, 7.931, 2.053], [7.379, 0.393, 2.526], [8.822, 4.397, 8.942], [1.747, 2.662, 8.878], [8.389, 3.672, 1.371], [1.972, 5.139, 3.895], [5.386, 3.307, 7.157], [6.594, 8.412, 7.822], [10.274, 8.924, 6.352], [9.504, 0.973, 5.182], [4.72, 6.203, 6.531], [0.155, 3.548, 10.776], [10.621, 7.792, 3.132], [5.905, 8.922, 2.511], [10.632, 3.363, 6.72], [8.695, 8.863, 1.537], [4.049, 3.764, 9.647], [4.179, 9.359, 7.831], [1.093, 9.728, 4.478], [6.208, 0.468, 8.812], [3.457, 1.855, 0.37], [6.78, 10.398, 6.058], [1.257, 8.063, 8.485], [2.386, 5.317, 0.395], [3.365, 9.777, 0.073], [1.507, 2.944, 2.033], [0.759, 10.349, 9.932], [8.88, 10.084, 8.104], [10.305, 6.244, 5.594], [7.052, 7.494, 5.448], [0.623, 5.293, 8.569], [8.027, 6.306, 2.923]], "Sn": [[5.112, 1.835, 10.022], [8.178, 0.935, 8.854], [6.992, 9.884, 1.024], [1.581, 9.175, 0.65], [4.029, 8.626, 3.195], [0.491, 7.808, 4.992], [8.968, 2.877, 5.684], [9.506, 7.015, 1.586], [3.466, 5.664, 5.08], [7.387, 7.37, 9.31], [3.478, 3.264, 7.765], [7.703, 0.365, 4.46], [5.153, 0.119, 7.169], [10.623, 3.414, 8.771], [7.543, 4.584, 10.676], [10.375, 3.56, 1.944], [1.626, 6.546, 9.722], [8.211, 8.78, 6.594], [2.748, 0.068, 4.971], [2.165, 3.332, 0.13]], "Zn": [[7.289, 8.012, 3.587], [1.783, 6.047, 2.211], [6.38, 5.598, 5.729], [2.477, 8.676, 7.157], [5.749, 5.396, 2.727], [10.519, 9.104, 8.549], [10.33, 0.593, 0.175], [4.462, 8.747, 9.707], [1.879, 0.577, 8.729], [8.013, 1.792, 1.412], [9.932, 5.87, 7.434], [5.489, 2.804, 5.251], [7.117, 3.917, 7.876], [10.009, 9.657, 2.951], [4.644, 5.569, 10.312], [3.924, 0.308, 1.381], [0.051, 10.786, 5.903], [1.112, 3.582, 4.969], [5.183, 8.056, 6.451], [0.959, 1.173, 2.779], [9.074, 5.517, 4.346]]}}, "structure_relaxed_by_dft": {"cubic_cell_side_angstrom": 10.849, "positions_angstrom": {"O": [[2.675, 4.059, 6.185], [4.52, 6.74, 3.586], [5.234, 4.494, 4.38], [10.708, 5.487, 1.91], [8.286, 0.293, 10.814], [3.835, 1.274, 8.402], [3.584, 7.002, 9.601], [7.25, 2.311, 4.591], [3.345, 10.563, 3.032], [0.522, 10.402, 1.767], [4.347, 1.174, 5.645], [8.06, 4.697, 6.06], [1.511, 1.613, 4.573], [6.44, 5.585, 9.151], [4.111, 9.263, 5.15], [6.896, 2.746, 9.957], [10.001, 3.718, 4.032], [5.837, 5.007, 0.895], [10.02, 1.563, 9.247], [9.947, 1.587, 1.927], [2.286, 7.304, 5.708], [0.396, 7.574, 0.207], [8.547, 9.406, 4.32], [6.281, 8.543, 10.509], [5.637, 0.511, 0.595], [8.408, 6.443, 10.835], [7.964, 2.166, 7.301], [1.801, 10.667, 6.88], [9.018, 7.434, 8.147], [2.491, 7.931, 2.057], [7.326, 0.406, 2.529], [8.824, 4.4, 8.93], [1.746, 2.65, 8.879], [8.379, 3.675, 1.363], [1.968, 5.137, 3.891], [5.386, 3.264, 7.162], [6.586, 8.419, 7.805], [10.266, 8.905, 6.331], [9.504, 0.973, 5.155], [4.721, 6.18, 6.535], [0.148, 3.549, 10.77], [10.591, 7.774, 3.141], [5.895, 8.903, 2.492], [10.633, 3.34, 6.714], [8.696, 8.865, 1.535], [4.057, 3.774, 9.628], [4.169, 9.354, 7.831], [1.103, 9.71, 4.468], [6.205, 0.475, 8.795], [3.475, 1.884, 0.389], [6.775, 10.402, 6.048], [1.244, 8.045, 8.462], [2.383, 5.311, 0.389], [3.352, 9.798, 0.072], [1.501, 2.937, 2.029], [0.745, 10.33, 9.924], [8.879, 10.089, 8.074], [10.31, 6.216, 5.59], [7.063, 7.474, 5.441], [0.635, 5.276, 8.542], [7.985, 6.285, 2.916]], "Sn": [[5.11, 1.83, 10.004], [8.172, 0.936, 8.847], [6.986, 9.878, 1.024], [1.578, 9.168, 0.644], [4.029, 8.618, 3.198], [0.499, 7.785, 4.991], [8.967, 2.873, 5.672], [9.488, 7.009, 1.585], [3.481, 5.649, 5.061], [7.373, 7.369, 9.294], [3.475, 3.255, 7.761], [7.694, 0.374, 4.452], [5.149, 0.111, 7.158], [10.62, 3.407, 8.764], [7.535, 4.584, 10.658], [10.36, 3.551, 1.944], [1.617, 6.537, 9.703], [8.209, 8.775, 6.578], [2.742, 0.07, 4.97], [2.159, 3.33, 0.129]], "Zn": [[7.27, 8.012, 3.585], [1.773, 6.053, 2.212], [6.391, 5.587, 5.729], [2.476, 8.665, 7.15], [5.824, 5.41, 2.736], [10.505, 9.099, 8.541], [10.317, 0.591, 0.187], [4.459, 8.763, 9.708], [1.881, 0.56, 8.732], [7.98, 1.798, 1.41], [9.876, 5.834, 7.423], [5.485, 2.797, 5.24], [7.101, 3.899, 7.875], [10.016, 9.654, 2.967], [4.631, 5.579, 10.326], [3.913, 0.337, 1.4], [0.046, 10.774, 5.896], [1.098, 3.596, 4.982], [5.175, 8.035, 6.449], [0.948, 1.175, 2.795], [9.062, 5.52, 4.338]]}}, "run_times": ["melt and quench on the learned potential PET-MAD-S 1.6 (with VASP's single points, to correct its pressure), 6 runs (99 to 102 atoms): 2,139 to 4,977 s each on 16 vCPUs (AMD EPYC, Intel Xeon).", "r²SCAN+rVV10 relaxation in VASP, 6 runs (99 to 102 atoms): 563 to 3,742 s each on 16 vCPUs (AMD EPYC).", "r²SCAN response to a field in VASP, 4 runs (99 to 102 atoms): 2,096 to 3,259 s each on 16 vCPUs (AMD EPYC).", "r²SCAN+rVV10 force constants in VASP, 4 runs (99 to 102 atoms): 1,756 to 2,452 s each on 16 vCPUs (AMD EPYC, Intel Xeon).", "r²SCAN+rVV10 elastic constants in VASP, 6 runs (99 to 102 atoms): 2,298 to 4,391 s each on 16 vCPUs (AMD EPYC, Intel Xeon).", "HSE06 levels in VASP, 4 runs (99 to 102 atoms): 300 to 455 s each on 16 vCPUs (AMD EPYC).", "r²SCAN optical spectrum in VASP, 4 runs (99 to 102 atoms): 2,202 to 2,781 s each on 16 vCPUs (AMD EPYC, Intel Xeon)."]}